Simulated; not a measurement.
{"defect": "As in place of Ga (an antisite)", "place": "7.8 Å into the GaAs from interface 1, the (001) interface of GaAs under Al₀.₂₅Ga₀.₇₅As", "stack": "Al₀.₂₅Ga₀.₇₅As on GaAs(001)", "series": ["As on the Ga site of GaAs in a stack of Al₀.₂₅Ga₀.₇₅As on GaAs(001), by its depth at interface 1, the (001) interface of GaAs under Al₀.₂₅Ga₀.₇₅As"], "model": "The clean cell has 192 atoms and is 11.3 × 11.3 Å in the plane. It repeats 18 Å of GaAs and 16 Å of Al₀.₂₅Ga₀.₇₅As, with no vacuum. The cell is a coherent (001) superlattice of 18 Å of GaAs and 16 Å of Al₀.₂₅Ga₀.₇₅As, with GaAs's r²SCAN lattice constant in the plane (a = 5.668 Å). An alloy is ordered, so that each site's four neighbours have their sublattice's mean composition, and its band edges differ somewhat from a random one's. The alloy's cation planes are in turn pure Ga and half Al, so its nearest Al lies 3.5 Å from interface 1 and 0.7 Å from interface 2. It was built from the ideal lattices, and r²SCAN relaxed its atoms and its period.", "method": "Plane-wave PAW DFT in our DFT code, with waves that fade out about a cutoff of 510 eV and end at 561, the one k-point (¼, ¼, ¼) and 0.01 eV of Gaussian smearing. The meta-GGA r²SCAN and the screened hybrid HSE06 each relaxed all the atoms, at a fixed lattice. The learned potential PET-MAD, which knows no charge, relaxed 46 starts near this site and proposed 16 forms. Rough neutral single points, and then the relaxed states' orbitals, suggested which charges could be stable with the Fermi level between about -0.3 and 1.5 eV on HSE06's scale below. No charge past ±4 was tried, nor past ±2 in a cell that differs from the clean one only by an O atom or an added H. r²SCAN relaxed the likeliest forms, and some that were built by rule, with the charge +2, +1, 0, −1 or −2. In each charge that it held, it also relaxed any new form among the lowest two that another learned potential found from those forms and 32 or more distortions. That search had two rounds, whose starts and forms are counted together, repeats included. The second had more and other distortions, and handed up to twice as many forms to r²SCAN. HSE06 relaxed the lowest of them and further starts, with the charge +2, +1, 0, −1 or −2. Each charge's lowest state was then solved again, in every functional, with a free spin and a search for lower electronic states. A charge counts only if it stays at the defect. Its periodic images are removed by this study's own solution of Komsa and Pasquarello's model, with a Gaussian charge and a fitted dipole between layers of calculated permittivity, lined up at the far atoms. As a check, HSE06 relaxed each state again in a cell of twice the area, without that search. A layer's band edges are calculated apart, in the same functional on a k-mesh, and lined up by the potential at its inner atoms. They are the bulk material's, and lack a thin layer's confinement, though a monolayer's are those of the lone sheet. A crystal's have r²SCAN's shift from spin–orbit coupling, which nothing else has, and a glass's lie in the tails of its bands. No energy has vibrations or temperature.", "known_errors": "Against 10 measured levels of dangling bonds at Si and SiC under SiO₂, HSE06 was 0.58 eV off on average (28% of the gap). That failed our check, as it did no better between like cases than predicting no change. On Si its +1/0 levels were on average 0.31 eV too low (28%), and its 0/−1 levels 0.13 eV too high (12%). On SiC those of a C adatom over a second-layer C, which may not be the measured centre, were 2.01 eV too high (62%). Against 46 measured levels of main-group defects in bulk crystals, placed in the middle of such stacks' channels, HSE06 gave a value for 43, and was 0.13 eV off on average (7% of the gap). That missed our marks, but beat predicting no change between like cases. Against 24 measured levels of transition metals placed likewise, HSE06 was 0.18 eV off on average (13% of the gap). That passed our check. Against 7 measured valence offsets of heterojunctions, HSE06 was 0.12 eV off on average (23% of their size). That missed our marks, but beat predicting no change between like cases. HSE06's isotropic hyperfine couplings were a median of 22% from 9 measured ones. That missed our marks, but beat predicting no change between like cases. A 4×4 k-mesh moved r²SCAN's formation energies of seven defects by up to 0.03 eV (about 1%) in a stack on Si that is 12 Å wide, and a Si vacancy's by 0.18 eV (about 5%) in one of 11 Å. The search for forms had one round unless the method says two, and it can miss a lower one, above all in a glass. After one round, a harder search put some charge over 0.1 eV lower in r²SCAN in 18 of 70 random defects, by 0.55 eV on average (19% of those formation energies) and up to 1.3. After two, a third round did so in 8 of 50 others, by 0.47 eV on average (23% of those formation energies) and up to 1.0. A state with fewer than two unpaired electrons had our DFT code's light search for lower electronic states, and its standard one lowered none of 180 such states. In 139 defects, VASP's r²SCAN levels on the same structures differed by 0.02 eV on average (0.8% of the first layer's HSE06 gap).", "notes": ["At a level outside the gap of GaAs, one of the two charges would in time give its carrier to those bands. It stays at the defect here, since this thin cell's gap is wider or its own atoms hold it."], "conventions": "Edges, levels and orbitals count from each functional's own valence edge of GaAs, where that layer comes nearest to the defect. A formation energy has the Fermi level there, and exchanges atoms with grey As and α-Ga. A solid element has its r²SCAN structure, with rVV10 for As, a dense k-mesh, and no spin unless it's Cr, Mn, Fe, Co or Ni. A hybrid's energy for a metal is a doubtful zero, as the program often warned there of an unstable state, and its search lowered Co and Ni by 0.1 to 0.3 eV an atom. Atoms keep their numbers in the clean stack. The near atoms' places count from the defect's centre, with z across the layers. Each is at its periodic image nearest that, so a bond may cross the cell's edge. An IAO charge is an atom's charge in our DFT code's intrinsic atomic orbitals. A distortion includes any shift of whole layers against each other, which so small a cell can exaggerate.", "the_site_in_the_clean_stack_in_HSE06": {"atoms": [{"atom": "Ga61", "bonds_angstrom": ["As 2.454", "As 2.455", "As 2.455", "As 2.455"], "bond_angles_degrees": [109.5, 109.5, 109.5, 109.5, 109.5, 109.5], "iao_charge": 0.08}]}, "band_edges_eV": {"HSE06": {"GaAs": {"valence": 0.0, "conduction": 1.25}, "Al₀.₂₅Ga₀.₇₅As": {"valence": -0.14, "conduction": 1.43}}, "HISS": {"GaAs": {"valence": 0.0, "conduction": 1.62}, "Al₀.₂₅Ga₀.₇₅As": {"valence": -0.15, "conduction": 1.8}}, "TASK": {"GaAs": {"valence": 0.0, "conduction": 1.56}, "Al₀.₂₅Ga₀.₇₅As": {"valence": -0.16, "conduction": 1.75}}, "r²SCAN": {"GaAs": {"valence": 0.0, "conduction": 0.85}, "Al₀.₂₅Ga₀.₇₅As": {"valence": -0.14, "conduction": 1.06}}, "G₀W₀ from HSE06, in the bulk crystal, on HSE06's scale, with no like correction to the defect's levels": {"known_error": "G₀W₀'s edges aren't shown to be better than the hybrids'. It has no vertex terms or vibrations, its gap of Si is 1.41 eV, or 26% over the 1.12 measured at room temperature, and a start from r²SCAN made seven crystals' gaps 6 to 15% narrower.", "GaAs": {"valence": -0.58, "conduction": 0.91}, "Al₀.₂₅Ga₀.₇₅As": {"valence": -0.73, "conduction": 1.11}}}, "lowest held charges as the Fermi level rises through the gap of GaAs": {"HSE06": ["+2", "+1", "0"], "HISS": ["+2", "+1", "0"], "TASK": ["+2", "+1", "0"], "r²SCAN": ["+2", "+1", "0"]}, "charge_transition_levels": [{"charges": "+2/+1", "eV": {"HSE06": 0.36, "HISS": 0.53, "TASK": 0.28, "r²SCAN": 0.09}, "against GaAs": {"in the gap": ["HSE06", "HISS", "TASK", "r²SCAN"]}, "in_HSE06": {"both_charges_can_be_the_lowest": true, "mass_weighted_distortion_angstrom_root_u": 1.9, "from the edges of GaAs, eV": {"over_valence": 0.36, "under_conduction": 0.89}, "from the edges of Al₀.₂₅Ga₀.₇₅As, eV": {"over_valence": 0.5, "under_conduction": 1.08}, "at the fixed atoms of charge +2": {"vertical_level_eV": 0.52, "relaxation_energy_eV": 0.17}, "at the fixed atoms of charge +1": {"vertical_level_eV": 0.19, "relaxation_energy_eV": 0.16}, "eV in a cell of twice the area": 0.38}}, {"charges": "+1/0", "eV": {"HSE06": 0.71, "HISS": 0.92, "TASK": 0.69, "r²SCAN": 0.47}, "against GaAs": {"in the gap": ["HSE06", "HISS", "TASK", "r²SCAN"]}, "in_HSE06": {"both_charges_can_be_the_lowest": true, "mass_weighted_distortion_angstrom_root_u": 1.6, "from the edges of GaAs, eV": {"over_valence": 0.71, "under_conduction": 0.54}, "from the edges of Al₀.₂₅Ga₀.₇₅As, eV": {"over_valence": 0.85, "under_conduction": 0.72}, "at the fixed atoms of charge +1": {"vertical_level_eV": 0.83, "relaxation_energy_eV": 0.12}, "at the fixed atoms of charge 0": {"vertical_level_eV": 0.59, "relaxation_energy_eV": 0.12}, "eV in a cell of twice the area": 0.75}}, {"charges": "0/−1", "eV": {"HSE06": 1.62, "HISS": 1.86, "TASK": 1.6, "r²SCAN": 1.39}, "against GaAs": {"over the conduction edge": ["HSE06", "HISS", "TASK", "r²SCAN"]}, "in_HSE06": {"both_charges_can_be_the_lowest": true, "mass_weighted_distortion_angstrom_root_u": 9.9, "note": "The two charges differ in their bonds, so the distortion and any relaxation energy include that rebonding, which may have a barrier.", "from the edges of GaAs, eV": {"over_valence": 1.62, "under_conduction": -0.38}, "from the edges of Al₀.₂₅Ga₀.₇₅As, eV": {"over_valence": 1.76, "under_conduction": -0.19}, "at the fixed atoms of charge −1": {"vertical_level_eV": 1.11, "relaxation_energy_eV": 0.51}, "eV in a cell of twice the area": 1.66}}], "U = E(q+1) + E(q−1) − 2E(q), in eV, by q": {"+1": {"HSE06": 0.36, "HISS": 0.39, "TASK": 0.41, "r²SCAN": 0.38}, "0": {"HSE06": 0.91, "HISS": 0.94, "TASK": 0.9, "r²SCAN": 0.92}, "−1": {"r²SCAN": -0.07}}, "charge_states": [{"charge": "+2", "formation_energy_eV": {"HSE06": 1.48, "HISS": 1.34, "r²SCAN": 1.88}, "in_HSE06": {"net_spin_moment_mu_B": 0, "atoms": [{"atom": "As193", "bonds_angstrom": {"As69": 2.473, "As53": 2.473, "As65": 2.473, "As49": 2.474}, "bond_angles_degrees": [108.7, 109.5, 109.5, 109.6, 109.6, 109.8], "iao_charge": 0.3}], "new_bonds_angstrom": {"As49–As193": 2.47, "As53–As193": 2.47, "As65–As193": 2.47, "As69–As193": 2.47}, "largest_move_of_a_host_atom_angstrom": {"within 5 Å": 0.07, "beyond": 0.04}, "localised_orbitals": [{"eV": 0.5, "spin": "both", "filling": 0.0, "share_on_the_near_atoms": 0.72, "largest_shares": {"As49": 0.13, "As53": 0.13, "As193": 0.12, "As65": 0.1}}], "included_correction_for_periodic_images_eV": 0.11, "near_atoms_angstrom": {"As193": [0.0, 0.0, 0.04], "As53": [1.42, -1.42, -1.4], "As49": [-1.43, 1.42, -1.4], "As69": [1.43, 1.43, 1.47], "As65": [-1.44, -1.43, 1.47], "Ga43": [2.85, 0.06, -2.83], "Ga45": [-0.06, -2.85, -2.83], "Ga46": [0.06, 2.86, -2.83], "Ga41": [-2.86, -0.06, -2.83], "Ga59": [2.85, -2.85, 0.09], "Ga58": [-2.86, 2.85, 0.09], "Ga60": [2.86, 2.86, -0.02], "Ga57": [-2.86, -2.86, -0.02], "Ga75": [2.85, -0.05, 2.91], "Ga77": [0.05, -2.85, 2.91], "Ga78": [-0.06, 2.86, 2.91], "Ga73": [-2.86, 0.06, 2.91]}}, "change of HSE06's formation energy in a cell of twice the area, eV": 0.0}, {"charge": "+1", "formation_energy_eV": {"HSE06": 1.83, "HISS": 1.87, "r²SCAN": 1.97}, "in_HSE06": {"net_spin_moment_mu_B": 1, "atoms": [{"atom": "As193", "bonds_angstrom": {"As65": 2.521, "As69": 2.521, "As49": 2.556, "As53": 2.556}, "bond_angles_degrees": [108.2, 109.4, 109.4, 109.5, 109.5, 110.9], "iao_charge": 0.22}], "new_bonds_angstrom": {"As49–As193": 2.56, "As53–As193": 2.56, "As65–As193": 2.52, "As69–As193": 2.52}, "largest_move_of_a_host_atom_angstrom": {"within 5 Å": 0.11, "beyond": 0.03}, "hirshfeld_spins": {"As49": 0.17, "As53": 0.17, "As69": 0.11, "As65": 0.11}, "hyperfine_couplings_MHz": [{"atom": "As193", "isotope": "As-75", "isotropic": 2761.1, "principal_values": [2745.6, 2767.9, 2769.9]}, {"atom": "As49", "isotope": "As-75", "isotropic": 249.6, "principal_values": [185.3, 187.2, 376.3]}, {"atom": "As53", "isotope": "As-75", "isotropic": 249.5, "principal_values": [185.2, 187.1, 376.1]}, {"atom": "As69", "isotope": "As-75", "isotropic": 81.1, "principal_values": [38.7, 39.6, 165.1]}], "localised_orbitals": [{"eV": 0.22, "spin": "up", "filling": 1.0, "share_on_the_near_atoms": 0.73, "largest_shares": {"As49": 0.15, "As53": 0.15, "As193": 0.12, "As69": 0.1}}, {"eV": 0.82, "spin": "down", "filling": 0.0, "share_on_the_near_atoms": 0.71, "largest_shares": {"As49": 0.14, "As53": 0.14, "As193": 0.11, "As69": 0.1}}], "included_correction_for_periodic_images_eV": 0.02, "near_atoms_angstrom": {"As193": [0.0, 0.0, 0.02], "As69": [1.44, 1.44, 1.5], "As65": [-1.44, -1.44, 1.5], "As53": [1.49, -1.49, -1.42], "As49": [-1.49, 1.49, -1.43], "Ga43": [2.86, 0.02, -2.83], "Ga46": [0.02, 2.86, -2.83], "Ga45": [-0.02, -2.86, -2.83], "Ga41": [-2.86, -0.02, -2.83], "Ga60": [2.84, 2.84, 0.0], "Ga57": [-2.85, -2.85, 0.0], "Ga58": [-2.87, 2.87, 0.06], "Ga59": [2.87, -2.87, 0.06], "Ga78": [-0.04, 2.85, 2.9], "Ga75": [2.85, -0.04, 2.9], "Ga73": [-2.86, 0.04, 2.9], "Ga77": [0.04, -2.86, 2.9]}}, "change of HSE06's formation energy in a cell of twice the area, eV": 0.02}, {"charge": "0", "formation_energy_eV": {"HSE06": 2.55, "HISS": 2.79, "r²SCAN": 2.44}, "in_HSE06": {"net_spin_moment_mu_B": 0, "atoms": [{"atom": "As193", "bonds_angstrom": {"As65": 2.558, "As69": 2.559, "As49": 2.612, "As53": 2.613}, "bond_angles_degrees": [106.3, 109.3, 109.3, 109.4, 109.4, 113.0], "iao_charge": 0.17}], "new_bonds_angstrom": {"As49–As193": 2.61, "As53–As193": 2.61, "As65–As193": 2.56, "As69–As193": 2.56}, "largest_move_of_a_host_atom_angstrom": {"within 5 Å": 0.19, "beyond": 0.04}, "localised_orbitals": [{"eV": 0.61, "spin": "both", "filling": 1.0, "share_on_the_near_atoms": 0.72, "largest_shares": {"As49": 0.15, "As53": 0.15, "As193": 0.11, "As69": 0.09}}], "included_correction_for_periodic_images_eV": 0.0, "near_atoms_angstrom": {"As193": [0.0, 0.0, 0.0], "As65": [-1.45, -1.45, 1.53], "As69": [1.45, 1.45, 1.54], "As49": [-1.54, 1.54, -1.44], "As53": [1.54, -1.54, -1.44], "Ga60": [2.83, 2.83, 0.03], "Ga57": [-2.83, -2.83, 0.03], "Ga46": [-0.02, 2.86, -2.82], "Ga43": [2.86, -0.02, -2.82], "Ga41": [-2.86, 0.02, -2.82], "Ga45": [0.02, -2.86, -2.82], "Ga77": [0.02, -2.85, 2.9], "Ga75": [2.85, -0.02, 2.9], "Ga73": [-2.85, 0.02, 2.9], "Ga78": [-0.02, 2.85, 2.9], "Ga58": [-2.89, 2.88, 0.04], "Ga59": [2.88, -2.89, 0.04]}}, "change of HSE06's formation energy in a cell of twice the area, eV": 0.07, "higher_forms_without_the_electronic_search": {"HSE06": [{"eV_higher": 0.27, "net_spin_moment_mu_B": 0, "new_bonds_angstrom": {"As49–As193": 2.45, "As53–As193": 2.45, "As65–As193": 2.45}}], "r²SCAN": [{"eV_higher": 0.36, "net_spin_moment_mu_B": 0, "new_bonds_angstrom": {"As49–As193": 2.46, "As53–As193": 2.46, "As65–As193": 2.46}}]}}, {"charge": "−1", "formation_energy_eV": {"HSE06": 4.17, "HISS": 4.65, "r²SCAN": 3.84}, "in_HSE06": {"net_spin_moment_mu_B": 1, "atoms": [{"atom": "As193", "bonds_angstrom": {"As65": 2.499, "As53": 2.515, "As49": 2.515}, "bond_angles_degrees": [118.2, 118.3, 121.4], "iao_charge": 0.04}], "new_bonds_angstrom": {"As49–As193": 2.52, "As53–As193": 2.52, "As65–As193": 2.5}, "largest_move_of_a_host_atom_angstrom": {"within 5 Å": 0.27, "beyond": 0.06}, "hirshfeld_spins": {"As193": 0.33, "As49": 0.1, "As53": 0.1, "As65": 0.08}, "hyperfine_couplings_MHz": [{"atom": "As193", "isotope": "As-75", "isotropic": 1102.8, "principal_values": [973.7, 978.7, 1355.9]}, {"atom": "As49", "isotope": "As-75", "isotropic": 139.4, "principal_values": [109.5, 111.0, 197.6]}, {"atom": "As53", "isotope": "As-75", "isotropic": 139.3, "principal_values": [109.4, 110.9, 197.5]}, {"atom": "As69", "isotope": "As-75", "isotropic": 137.0, "principal_values": [129.8, 130.0, 151.2]}], "localised_orbitals": [{"eV": 0.17, "spin": "up", "filling": 1.0, "share_on_the_near_atoms": 0.69, "largest_shares": {"As193": 0.21, "As69": 0.13, "As53": 0.08, "As49": 0.08}}, {"eV": 0.35, "spin": "down", "filling": 1.0, "share_on_the_near_atoms": 0.71, "largest_shares": {"As193": 0.21, "As49": 0.1, "As53": 0.1, "As69": 0.1}}, {"eV": 1.12, "spin": "up", "filling": 1.0, "share_on_the_near_atoms": 0.7, "largest_shares": {"As193": 0.24, "As49": 0.11, "As53": 0.11, "As65": 0.09}}], "included_correction_for_periodic_images_eV": 0.04, "near_atoms_angstrom": {"As193": [-0.6, -0.6, -0.59], "As69": [1.25, 1.25, 1.33], "As53": [1.56, -1.54, -1.46], "As49": [-1.54, 1.56, -1.46], "As65": [-1.5, -1.5, 1.57], "Ga60": [2.75, 2.75, 0.14], "Ga75": [2.78, 0.09, 2.82], "Ga78": [0.09, 2.78, 2.82], "Ga43": [2.88, 0.01, -2.8], "Ga46": [0.01, 2.88, -2.8], "Ga45": [0.03, -2.87, -2.82], "Ga41": [-2.87, 0.03, -2.82], "Ga57": [-2.86, -2.86, 0.06], "Ga77": [0.04, -2.84, 2.91], "Ga73": [-2.84, 0.04, 2.91], "Ga59": [2.9, -2.86, 0.08], "Ga58": [-2.86, 2.9, 0.08]}}, "change of HSE06's formation energy in a cell of twice the area, eV": 0.11, "higher_forms_without_the_electronic_search": {"r²SCAN": [{"eV_higher": 0.13, "net_spin_moment_mu_B": 1, "new_bonds_angstrom": {"As49–As193": 2.54, "As65–As193": 2.5, "As69–As193": 2.5}}]}}], "to_add_to_HSE06's_formation_energies_eV": {"with Ga from GaAs that is in equilibrium with the element As": -0.93, "with As from GaAs that is in equilibrium with the element Ga": 0.93}, "HSE06's levels beyond that range, without the electronic search, eV": {"−1/−2": 1.68}, "agreement_of_the_functionals": {"formation_energies_of_one_sign": "4 of 4"}, "run_times": ["r²SCAN relaxation in our DFT code (192 atoms): 116 s on 16 vCPUs (AMD EPYC).", "search of the defect's forms with the learned potential PET-MAD, 2 runs (192 atoms): 82 to 106 s each on 16 vCPUs (AMD EPYC, Intel Xeon).", "r²SCAN single point with a search for lower states in our DFT code (192 atoms): 127 s on 32 vCPUs (AMD EPYC).", "r²SCAN rough single points on the proposed forms in our DFT code, 4 runs (192 atoms): 266 to 415 s each on 16 vCPUs (AMD EPYC 9755, Intel Xeon 6975P-C, Intel Xeon Platinum 8488C).", "r²SCAN relaxation in our DFT code, 25 runs (192 atoms): 12 to 28 s each on one H100.", "relaxations with a learned potential, and not DFT, 10 runs (192 atoms): 3 to 9 s each on one shared H100.", "r²SCAN single point with a search for lower states in our DFT code, 5 runs (192 atoms): 15 to 37 s each on one H100.", "HSE06 relaxation in our DFT code (192 atoms): 215 s on 32 vCPUs (AMD EPYC).", "HSE06 single point with a search for lower states in our DFT code, 10 runs (192 atoms): 54 to 65 s each on one H100.", "HSE06 relaxation in our DFT code, 10 runs (192 to 384 atoms): 19 to 163 s each on one H100.", "HISS single point with a search for lower states in our DFT code, 5 runs (192 atoms): 67 to 76 s each on one H100.", "TASK single point with a search for lower states in our DFT code, 4 runs (192 atoms): 15 to 21 s each on one H100.", "TASK single point with a search for lower states in our DFT code (192 atoms): 129 s on 32 vCPUs (AMD EPYC).", "HSE06 relaxation in our DFT code (384 atoms): 46 s on one H200."]}